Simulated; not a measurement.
{"material": "amorphous Si₅₆Li₂₉Y₁₅ oxide", "nominal_atomic_percent": {"Li": 11.65, "O": 59.84, "Si": 22.49, "Y": 6.02}, "how_its_cells_were_made": "The learned potential PET-MAD-S 1.6 cooled 6 melts of about 102 atoms (starting temperature 3800 to 4300 K) at 110 to 120 K/ps, with its pressure corrected to DFT's, to 45% of their starting temperature, and then to 300 K in a few ps. VASP, in r²SCAN+rVV10 without spin, then relaxed each glass's atoms and volume at 0 K. Springs kept the hot anions from pairing. So fast a quench leaves more disorder than a real glass has, and the composition may really crystallise or unmix.", "cell": "Number 6 of 6. One cell's values scatter about the glass's.", "atoms_in_the_cell": {"Li": 12, "O": 61, "Si": 23, "Y": 6}, "structure": {"method": "A learned potential's quench, last relaxed in r²SCAN+rVV10 by our DFT code.", "cubic_cell_side_angstrom": 10.711, "positions_angstrom": {"Li": [[3.51, 5.28, 0.33], [10.47, 2.75, 3.5], [5.14, 3.01, 4.54], [7.85, 5.22, 2.92], [1.99, 2.65, 1.61], [3.7, 4.25, 7.77], [6.79, 10.03, 0.29], [0.42, 0.36, 2.41], [5.96, 7.82, 3.39], [7.23, 3.83, 7.24], [0.94, 8.16, 5.03], [7.43, 2.72, 4.35]], "O": [[5.52, 3.96, 8.7], [9.05, 0.31, 8.92], [2.4, 8.71, 6.14], [5.63, 0.86, 0.49], [0.43, 5.06, 2.51], [0.23, 4.01, 4.97], [6.29, 4.15, 3.51], [10.09, 1.37, 1.21], [4.11, 2.1, 7.54], [6.39, 5.95, 1.68], [0.68, 9.79, 0.87], [1.14, 10.42, 8.29], [2.97, 6.06, 6.77], [0.68, 3.82, 0.35], [8.15, 2.35, 10.36], [9.16, 1.96, 4.56], [9.84, 8.02, 5.87], [9.37, 5.92, 4.16], [1.45, 1.92, 3.28], [4.86, 7.87, 1.73], [1.69, 1.74, 6.02], [9.57, 7.34, 9.15], [1.17, 7.63, 8.13], [3.31, 3.39, 4.66], [7.52, 7.48, 0.17], [7.77, 9.59, 1.76], [1.31, 6.42, 4.49], [6.4, 8.56, 6.41], [5.34, 0.2, 6.45], [2.88, 4.17, 9.58], [2.5, 1.69, 0.14], [3.62, 10.12, 2.32], [7.62, 10.6, 5.21], [5.2, 1.44, 3.09], [2.12, 7.99, 2.19], [0.53, 5.25, 8.93], [3.94, 5.14, 2.36], [10.08, 8.01, 2.19], [7.52, 1.8, 2.14], [3.36, 0.66, 4.64], [5.45, 3.33, 1.19], [0.91, 7.16, 0.08], [9.12, 3.66, 1.84], [5.6, 8.66, 10.18], [6.57, 1.4, 8.42], [8.03, 8.06, 3.87], [7.58, 5.53, 9.17], [5.38, 9.67, 4.19], [9.68, 10.16, 3.6], [0.76, 2.66, 8.66], [10.05, 0.22, 6.15], [3.75, 8.14, 8.29], [5.2, 6.74, 4.92], [5.69, 6.27, 7.57], [5.16, 6.15, 10.21], [8.67, 2.76, 7.78], [4.07, 10.62, 8.97], [7.65, 6.39, 5.93], [9.44, 5.68, 0.4], [6.29, 2.67, 6.0], [3.13, 8.87, 0.0]], "Si": [[5.62, 1.72, 7.09], [5.97, 1.83, 1.68], [2.63, 7.55, 7.26], [4.19, 9.12, 9.5], [0.73, 8.27, 1.31], [3.45, 8.71, 1.56], [6.24, 9.92, 5.57], [8.49, 6.5, 10.09], [1.3, 3.91, 9.51], [2.38, 2.06, 4.59], [8.75, 2.19, 1.15], [5.47, 4.68, 2.23], [10.3, 4.62, 1.22], [5.91, 7.26, 0.52], [4.39, 0.1, 3.53], [8.84, 9.0, 2.72], [6.14, 6.96, 6.19], [8.15, 1.67, 8.85], [0.44, 6.8, 9.29], [5.95, 5.45, 8.94], [0.2, 5.36, 4.12], [9.13, 0.38, 4.84], [8.78, 7.17, 5.04]], "Y": [[0.73, 0.77, 10.15], [4.31, 2.08, 9.83], [10.1, 9.43, 7.68], [2.87, 0.09, 7.03], [3.32, 5.6, 4.56], [10.47, 2.52, 6.58]]}}, "density": {"method": "The volume that VASP's r²SCAN+rVV10 gave after the learned potential's quench.", "known_error": "It was 4% from the measured density (root mean square) in 45 oxide glasses and dense films.", "g_per_cm3": 3.03}, "thermal_conductivity": {"method": "Calculated by the harmonic theory of Allen and Feldman, in r²SCAN+rVV10 without spin, by our plane-wave PAW DFT code. That relaxed the cell's atoms again at its volume, to 0.003 eV/Å, and found its force constants by perturbation theory, at 500 eV and Γ. They were interpolated to 4×4×4 wavevectors, with the long-ranged forces of the Born charges. A mode's diffusivity sums its couplings to the others by the heat flux, and we gave that sum's delta function a Gaussian's standard deviation of 1.4 meV, which is four spacings of the lower half of the modes. The modes have Bose–Einstein statistics, and the structure is frozen at every temperature. Anharmonicity, the long free paths of sound waves, any electrons' heat and a film's interfaces are left out.", "known_error": "It usually reads low, and it failed its check on films. For about 55 bulk oxide glasses at room temperature, it gave a median 0.8 of the measured value, and 0.65 to 1.1 for eight in ten. About a quarter of those were measured as diffusivities, which we multiplied by our own heat capacities. For 19 oxide and nitride films the median was 0.8 too, but that range was 0.5 to 1.6, and it predicted the changes between one laboratory's films no better than assuming none. In–Zn and In–Ga–Zn oxides read 0.45 to 0.75, and no oxide of Hf or Zr could be checked. Other temperatures are nearly unchecked, and the cold values can be much lower still, as Si₃N₄'s was at 100 K.", "at_300_k_w_per_m_k": 0.921, "along_x_y_and_z_at_300_k_w_per_m_k": [0.986, 0.863, 0.915], "by_temperature_w_per_m_k": {"100 K": 0.438, "150 K": 0.625, "200 K": 0.757, "250 K": 0.852, "300 K": 0.921, "400 K": 1.01, "500 K": 1.07, "600 K": 1.11}}, "dielectric_response": {"method": "Perturbation theory in r²SCAN+rVV10 by our DFT code, on a shifted 2×2×2 mesh, with the ions' part from the harmonic modes at Γ. One soft mode can dominate that part in a cell.", "known_error": "These weren't themselves checked against measurements. In 356 oxide cells both constants were a median 2% above those of a method in VASP, whose static constant erred by about 25% against measured oxides. That one was 1.6 to 1.8 times too high for five of nine films with much La or Zr, and only 0.4 to 0.6 of the four highest measured constants, those of Nb₂O₅, SrTa₂O₆, LaLuO₃ and a bismuth borate.", "electronic_dielectric_constant": 2.68, "static_dielectric_constant": 7.64, "mean_born_charges_e": {"Li": 1.08, "O": -1.78, "Si": 3.23, "Y": 3.57}}, "run_times": ["r²SCAN+rVV10 relaxation, perturbation theory with a field and Allen–Feldman sums in our DFT code (102 atoms): 452 s on 16 vCPUs (AMD EPYC)."]}